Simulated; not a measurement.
{"film": "hydrogenated amorphous carbon (a-C:H) with 36% H", "guest": "Tl", "method": "Plane-wave PAW DFT in our DFT code, at Γ, in fixed periodic cells with one added atom of the guest. Many starts were proposed by a learned potential, and r²SCAN found every structure here, with a cutoff of 330 eV, coarse grids and a held total spin. Energies are single points at those structures, with a free spin and the program's search for lower electronic states, in r²SCAN, r²SCAN+rVV10 and PBEsol at 570 eV, and in HSE06 and DD-PBE0 at 510 eV. (The cutoffs are smooth, and the program's warnings quote their upper ends, 10% higher.) Another method may prefer another site, spin or path than r²SCAN's. DD-PBE0 is PBE0 with 1/ε∞ of exact exchange, here 0.27. A full shell with a wide gap was tested for a magnetic state only in r²SCAN. There is no spin–orbit coupling, and no thermal or zero-point term. A cell's highest filled and lowest empty Kohn–Sham levels are given where they lie at the guest, shifted for its images, which can put them outside the gap.", "cells": "The film is modelled by 5 periodic cells, with no surface, which were chosen from 12 for a low energy and a wide gap. Each was built from chosen groups, with no dangling bond, by Wooten, Winer and Weaire's bond switching on our own rough springs, at a chosen 1.75 g/cm³, so its chemistry is assumed, and a deposited film has more defects. The learned potential PET-MAD-S 1.6 then relaxed each, with or without a brief anneal, and kept whichever of 20 or more local disturbances lowered it, and r²SCAN+rVV10 relaxed it to zero stress. This record uses 2 of them.", "check_against_measurements": "We found no measured energy of solution or charge level to check these against. Ten ions' bonds in silica, two silicate glasses and As₂Se₃ were a mean of 3.7% from those in X-ray absorption, and mostly too long, which missed our mark of 3%. The measured ions have compensating charges nearby, which these lack, and six are in a glass of another composition.", "known_errors": "Cells scatter by a median 0.14 eV, and in 10 trials another seed's first search moved the stablest energy by a mean of 0.15 eV (each about 6% of a typical one), and at worst by 0.65 eV. In cells four times as large, 9 energies at charge +1 moved by a mean of 0.02 eV (about 1%), 16 at +2 by 0.10 eV (2%), and 10 at higher charges by 0.25 eV (5%), and at worst by 0.53 eV. About a tenth of charged sites have a potential that is centred away from the guest, and can be further off. VASP's r²SCAN, at the same structures, differed from 21 energies of solution by a mean of 0.04 eV (1.5%). A search twice as hard found a site over 0.1 eV lower for 16 of 81 charges, and ended that much higher for 3. Real films have rarer and deeper sites, and other defects, than a few small cells do, and their density may differ.", "film_alone": {"atoms_in_a_cell": {"C": 96, "H": 54}, "density_g_per_cm3": 1.75, "r²SCAN_permittivity_at_Γ_as_a_median_of_three_cells": {"static": 3.82, "optical": 3.73}, "gap_at_Γ_eV": {"r²SCAN": 2.42, "r²SCAN+rVV10": 2.41, "PBEsol": 2.22, "HSE06": 3.15, "DD-PBE0": 4.03}}, "definitions": "An energy of solution is that of moving one atom from its own crystal (hcp Tl, relaxed in each semilocal method on a dense mesh), or from the vacuum, to the lowest site found in a cell. Any electrons go to or from the middle of that method's gap. A real contact sets another Fermi level, and each eV higher adds the charge × 1 eV, so a negative energy needn't mean that the metal dissolves. A charge is the whole cell's, and needn't be the guest's oxidation state. Its images are corrected by Kumagai and Oba's scheme. Charges from 0 to +2 were tried. A learned potential relaxed over 100 starts in a cell, in its voids and its bonds, and at each charge r²SCAN relaxed the lowest few and some others. The guest replaces no atom, so a slow reaction with the film could end lower. A charge has values only if r²SCAN leaves no loose electron, hole or spin in the film in at least half of the cells, though the film's own bonds may take up or give a pair of electrons. A level under 0 or over the gap lies in a band. Two of the film's atoms count as bonded up to 0.33 Å over their covalent radii's sum, unless both are Si, Ge, B or P and they share two or more N, O or C neighbours. A bond is listed as broken or made only if their distance also changes by over 0.5 Å, and a metal's contacts with metals, Si or Ge aren't listed.", "stablest_charge_at_mid-gap": {"r²SCAN": "+1", "r²SCAN+rVV10": "+1", "PBEsol": "+1", "HSE06": "+1", "DD-PBE0": "+1"}, "its_mean_energy_of_solution_eV": {"from_its_crystal": {"r²SCAN": 1.44, "r²SCAN+rVV10": 1.27, "PBEsol": 1.51}, "from_the_free_atom": {"r²SCAN": -0.64, "r²SCAN+rVV10": -1.08, "PBEsol": -0.87, "HSE06": -0.3, "DD-PBE0": -0.3}}, "references'_moments_μB": {"the_free_atom": 1.0}, "methods_agree_on": {"the_sign_from_its_crystal": true, "the_sign_from_the_free_atom": true}, "by_charge": {"+1": {"mean_from_its_crystal_eV": {"r²SCAN": 1.44, "r²SCAN+rVV10": 1.27, "PBEsol": 1.51}, "mean_from_the_free_atom_eV": {"r²SCAN": -0.64, "r²SCAN+rVV10": -1.08, "PBEsol": -0.87, "HSE06": -0.3, "DD-PBE0": -0.3}, "r²SCAN_lowest_sites": {"cell 1": {"from_its_crystal_eV": 1.58, "charge_correction_in_that_eV": 0.46, "film's_bonds_changed": "none", "neighbours_Å": "none (the nearest is H at 2.54)", "guest's_Bader_charge_e": 0.68, "cell's_moment_μB": 0, "atoms_within_3.6_Å_of_the_guest_xyz": "H -0.32 -1.46 2.05; H -1.69 -1.12 -1.67; H -1.14 1.61 -1.78; H 0.23 -2.63 0.53; H -1.33 2.46 0.27; H 2.42 -1.16 0.86; H 0.97 -0.24 -2.78; C 0.93 0.51 2.77; C -2.51 -0.13 1.60; C 0.30 1.67 2.51; C -2.32 1.20 1.60; H -0.61 -0.73 -2.96; C -2.18 1.28 -1.82; H 0.67 2.45 1.86; C -2.39 2.21 0.49; H 0.36 1.53 -2.92; C -1.64 -0.95 -2.74; C -0.73 -1.36 3.07; C 2.90 -0.74 1.73; C 2.30 0.07 2.60; C -2.96 1.66 -0.80; H 2.50 0.52 -2.43"}, "cell 2": {"from_its_crystal_eV": 1.29, "charge_correction_in_that_eV": 0.46, "film's_bonds_changed": "none", "neighbours_Å": "none (the nearest is H at 2.69)", "guest's_Bader_charge_e": 0.7, "cell's_moment_μB": 0, "atoms_within_3.6_Å_of_the_guest_xyz": "H 1.52 0.58 -2.14; H -0.69 2.40 1.11; C -2.21 -1.81 -0.39; C -2.51 -1.39 0.88; H -1.46 -2.60 -0.45; C -2.20 -0.02 -2.11; H -1.33 1.11 2.55; C -0.72 3.01 0.21; H 0.88 -1.69 -2.53; H 0.52 -2.47 1.99; H 3.21 -0.25 0.31; C -1.32 0.25 -3.07; C -1.81 -1.95 2.05; H 2.74 -1.98 0.05; H 3.12 1.32 -0.48; H 1.76 2.69 1.26; C -1.45 -1.04 2.97; C -2.72 -1.37 -1.75; C 1.64 0.19 -3.16"}}}}, "charges_with_no_value": {"0": "In r²SCAN an electron lies in the film, away from the guest, in most or all of the cells.", "+2": "In r²SCAN a hole lies in the film, or in a new bond between its anions, in most or all of the cells."}, "notes_on_the_results": {"doubts": ["The search found the cell lower at mid-gap at charge 0, which has no value."]}, "run_times": ["the guest's starting places, by geometry alone, 2 runs: 15 to 17 s each on 4 vCPUs (AMD EPYC 9755).", "relaxations with a learned potential, and not DFT, 12 runs (151 atoms): 3 to 26 s each on one shared H100.", "relaxations at each charge, in r²SCAN at the searches' cutoff, in our DFT code, 2 runs (151 atoms): 39 to 44 s each on one H100.", "single points in r²SCAN, then r²SCAN+rVV10, then PBEsol, with the search for lower states, in our DFT code, 4 runs (150 to 151 atoms): 64 to 79 s each on 8 vCPUs (AMD EPYC, AMD EPYC 9755).", "single points in HSE06, then DD-PBE0, with the search for lower states, in our DFT code, 2 runs (150 atoms): 14 s each on one H200.", "single points in HSE06, then DD-PBE0, with the search for lower states, in our DFT code, 2 runs (151 atoms): 14 to 15 s each on one H100.", "relaxations of the film with the guest taken out, in r²SCAN at the searches' cutoff, in our DFT code, 2 runs (150 atoms): 38 to 39 s each on 4 vCPUs (AMD EPYC 9755).", "the free atom in r²SCAN, in our DFT code (1 atoms): 1,729 s on 8 vCPUs (Intel Xeon).", "the free atom in r²SCAN+rVV10, in our DFT code (1 atoms): 663 s on 8 vCPUs (AMD EPYC).", "the free atom in PBEsol, in our DFT code (1 atoms): 1,357 s on 8 vCPUs (Intel Xeon).", "the free atom in HSE06, in our DFT code (1 atoms): 475 s on 8 vCPUs (Intel Xeon).", "the free atom in DD-PBE0, in our DFT code (1 atoms): 391 s on 8 vCPUs (AMD EPYC 9755).", "the guest's own crystal, relaxed in r²SCAN, in our DFT code (2 atoms): 27 s on 8 vCPUs (AMD EPYC).", "the guest's own crystal, relaxed in r²SCAN+rVV10, in our DFT code (2 atoms): 35 s on 8 vCPUs (Intel Xeon).", "the guest's own crystal, relaxed in PBEsol, in our DFT code (2 atoms): 21 s on 8 vCPUs (Intel Xeon)."]}